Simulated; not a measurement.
{"formula": "CsTi3Bi5", "space_group": "P6/mmm", "property": "formation and cohesive energy", "units": {"formation energy": "eV per atom", "cohesive energy": "eV per atom"}, "notes": ["These energies are for 0 K, without zero-point motion, and without spin–orbit coupling unless their method names it.", "The starting structure is a calculated one from the Open Quantum Materials Database, with 9 atoms in the primitive cell.", "Each ground state has the lowest of a few collinear magnetic orders, which needn't be the real crystal's.", "A method without structure_from relaxed the crystal itself. Its time sums all of its runs on this crystal, with any search of magnetic orders. A method with structure_from starts from that ground state, whose runs its time leaves out, and so does one with relaxed_again_from, which then relaxes the crystal by its own method. Runs on elements and free atoms, which many crystals share, are mostly left out too. Machines differ, so like runs' times can differ severalfold. K-points are counted before symmetry."], "calculated": {"the local density approximation": [{"method": "LDA", "program": "our DFT code", "notes": ["Its PAW files were made for PBE, and in tests two programs' LDA formation energies typically differed by 0.01 eV per atom, and by 0.02 in oxides."], "values": {"formation energy": -0.362}, "magnetic_order": "none", "vCPU_hours": 0.37, "longest_run": "Our DFT code, LDA relaxation (9 atoms, 196 k-points, 6 steps): 39 s on 4 vCPUs (Intel Xeon)"}], "GGAs": [{"method": "AM05", "program": "VASP 6.6.1", "values": {"formation energy": -0.336}, "magnetic_order": "none"}, {"method": "BLYP", "program": "our DFT code", "values": {"formation energy": -0.299}, "magnetic_order": "none", "vCPU_hours": 0.65, "longest_run": "Our DFT code, BLYP relaxation (9 atoms, 196 k-points, 6 steps): 52 s on 4 vCPUs (Intel Xeon)"}, {"method": "PBE", "program": "our DFT code", "values": {"formation energy": -0.322}, "magnetic_order": "none", "vCPU_hours": 0.5, "longest_run": "Our DFT code, PBE single point (18 atoms, 72 k-points, spin-polarised, light settings): 82 s on 4 vCPUs (Intel Xeon)"}, {"method": "PBEsol", "program": "our DFT code", "values": {"formation energy": -0.343}, "magnetic_order": "none", "vCPU_hours": 0.52, "longest_run": "Our DFT code, PBEsol single point (18 atoms, 72 k-points, spin-polarised, light settings): 88 s on 4 vCPUs (Intel Xeon)"}, {"method": "revPBE", "program": "our DFT code", "values": {"formation energy": -0.315}, "magnetic_order": "none", "vCPU_hours": 0.82, "longest_run": "Our DFT code, revPBE single point (18 atoms, 72 k-points, spin-polarised, light settings): 74 s on 16 vCPUs (Intel Xeon)"}, {"method": "RPBE", "program": "our DFT code", "values": {"formation energy": -0.313}, "magnetic_order": "none", "vCPU_hours": 0.58, "longest_run": "Our DFT code, RPBE relaxation (9 atoms, 196 k-points, 6 steps): 49 s on 4 vCPUs (Intel Xeon)"}], "GGAs with dispersion forces": [{"method": "BEEF-vdW", "program": "VASP 6.6.1", "values": {"formation energy": -0.286}, "magnetic_order": "none"}, {"method": "optB86b-vdW", "program": "VASP 6.6.1", "values": {"formation energy": -0.342}, "magnetic_order": "none"}, {"method": "optB88-vdW", "program": "VASP 6.6.1", "values": {"formation energy": -0.336}, "magnetic_order": "none"}, {"method": "PBE+D3", "program": "our DFT code", "values": {"formation energy": -0.296}, "magnetic_order": "none", "vCPU_hours": 0.39, "longest_run": "Our DFT code, PBE+D3 relaxation (9 atoms, 196 k-points, 6 steps): 44 s on 4 vCPUs (Intel Xeon)"}, {"method": "rev-vdW-DF2", "program": "VASP 6.6.1", "values": {"formation energy": -0.326}, "magnetic_order": "none"}, {"method": "revPBE+D3", "program": "our DFT code", "values": {"formation energy": -0.256}, "magnetic_order": "none", "vCPU_hours": 0.45, "longest_run": "Our DFT code, revPBE+D3 single point (18 atoms, 72 k-points, spin-polarised, light settings): 58 s on 4 vCPUs (Intel Xeon)"}, {"method": "rVV10", "program": "VASP 6.6.1", "values": {"formation energy": -0.275}, "magnetic_order": "none"}, {"method": "vdW-DF-cx", "program": "VASP 6.6.1", "values": {"formation energy": -0.348}, "magnetic_order": "none"}, {"method": "vdW-DF2", "program": "VASP 6.6.1", "values": {"formation energy": -0.242}, "magnetic_order": "none"}, {"method": "vdW-DF3-opt2", "program": "VASP 6.6.1", "values": {"formation energy": -0.328}, "magnetic_order": "none"}], "meta-GGAs": [{"method": "LAK", "program": "VASP 6.6.1", "values": {"formation energy": -0.278}, "magnetic_order": "none", "notes_on_the_results": {"notes": ["Its formation energy is from bcc Cs (space group Im-3m), ω-Ti (space group P6/mmm, ferrimagnetic in LAK, unlike the real metal; LAK puts this form 16 meV per atom lower than hcp Ti) and rhombohedral Bi (space group R-3m)."]}}, {"method": "MS2", "program": "VASP 6.6.1", "values": {"formation energy": -0.356}, "magnetic_order": "none"}, {"method": "revTPSS", "program": "VASP 6.6.1", "notes": ["In our tests this functional took one or more elements, which it isn't run on, to energies that seem too low by over 0.1 eV per atom. A compound could do the same."], "values": {"formation energy": -0.357}, "magnetic_order": "none"}, {"method": "r²SCAN", "program": "our DFT code", "values": {"formation energy": -0.387, "cohesive energy": 3.29}, "magnetic_order": "none", "vCPU_hours": 0.42, "longest_run": "Our DFT code, r²SCAN single point (18 atoms, 72 k-points, spin-polarised, light settings): 24 s on 4 vCPUs (AMD EPYC)", "notes_on_the_results": {"notes": ["Its formation energy is from bcc Cs (space group Im-3m), ω-Ti (space group P6/mmm, lower in r²SCAN than its usual form) and rhombohedral Bi (space group R-3m)."]}}, {"method": "r²SCAN", "program": "VASP 6.6.1", "values": {"formation energy": -0.386, "cohesive energy": 3.28}, "magnetic_order": "none", "notes_on_the_results": {"notes": ["Its formation energy is from bcc Cs (space group Im-3m), ω-Ti (space group P6/mmm, lower in r²SCAN than its usual form) and rhombohedral Bi (space group R-3m)."]}}, {"method": "r²SCAN+D3", "program": "our DFT code", "values": {"formation energy": -0.375}, "magnetic_order": "none", "vCPU_hours": 0.59, "longest_run": "Our DFT code, r²SCAN+D3 single point (18 atoms, 72 k-points, spin-polarised, light settings): 55 s on 4 vCPUs (Intel Xeon)"}, {"method": "r²SCAN+D4", "program": "our DFT code", "values": {"formation energy": -0.383}, "magnetic_order": "none", "vCPU_hours": 0.59, "longest_run": "Our DFT code, r²SCAN+D4 single point (9 atoms, 144 k-points, spin-polarised, light settings): 43 s on 4 vCPUs (Intel Xeon)"}, {"method": "r²SCAN+rVV10", "program": "our DFT code", "values": {"formation energy": -0.393, "cohesive energy": 3.53}, "magnetic_order": "none", "vCPU_hours": 0.55, "longest_run": "Our DFT code, r²SCAN+rVV10 relaxation (9 atoms, 196 k-points, 5 steps): 42 s on 4 vCPUs (Intel Xeon Platinum 8259CL)", "notes_on_the_results": {"notes": ["Its formation energy is from bcc Cs (space group Im-3m), ω-Ti (space group P6/mmm, lower in r²SCAN+rVV10 than its usual form) and rhombohedral Bi (space group R-3m)."]}}, {"method": "SCAN", "program": "VASP 6.6.1", "values": {"formation energy": -0.387}, "magnetic_order": "none", "notes_on_the_results": {"notes": ["Its formation energy is from bcc Cs (space group Im-3m), ω-Ti (space group P6/mmm, ferrimagnetic in SCAN, unlike the real metal; SCAN puts this form 27 meV per atom lower than hcp Ti) and rhombohedral Bi (space group R-3m)."]}}, {"method": "r²SCAN+rVV10, corrected for spin–orbit coupling", "program": "our DFT code", "structure_from": "r²SCAN+rVV10", "spin_orbit_shift_from": {"formation energy": "r²SCAN+rVV10+SOC in our DFT code"}, "values": {"formation energy": -0.376}, "vCPU_hours": 0.04, "longest_run": "Our DFT code, r²SCAN+rVV10+SOC single point with density of states (9 atoms, 75 k-points, 600-point k-mesh for the density of states): 9 s on 16 vCPUs (AMD EPYC)", "notes_on_the_results": {"notes": ["Its formation energy is from bcc Cs (space group Im-3m), ω-Ti (space group P6/mmm, lower in r²SCAN+rVV10 than its usual form) and rhombohedral Bi (space group R-3m)."]}}, {"method": "r²SCAN, corrected for spin–orbit coupling", "program": "our DFT code", "structure_from": "r²SCAN", "spin_orbit_shift_from": {"formation energy": "r²SCAN+SOC in our DFT code"}, "values": {"formation energy": -0.365}, "vCPU_hours": 0.044, "longest_run": "Our DFT code, r²SCAN+SOC single point with density of states (9 atoms, 75 k-points, 600-point k-mesh for the density of states): 10 s on 16 vCPUs (AMD EPYC)", "notes_on_the_results": {"notes": ["Its formation energy is from bcc Cs (space group Im-3m), ω-Ti (space group P6/mmm, lower in r²SCAN than its usual form) and rhombohedral Bi (space group R-3m)."]}}], "hybrid functionals": [{"method": "HSE06", "program": "our DFT code", "values": {"formation energy": -0.368}, "magnetic_order": "ferromagnetic, too faint to trust", "vCPU_hours": 6.9, "longest_run": "Our DFT code, HSE06 relaxation (9 atoms, 75 k-points, spin-polarised, 6 steps): 9.9 min on 16 vCPUs (Intel Xeon)", "notes_on_the_results": {"notes": ["Its formation energy is from bcc Cs (space group Im-3m), ω-Ti (space group P6/mmm, ferrimagnetic in the lowest state that our search found in HSE06, unlike the real metal; HSE06 puts this form 38 meV per atom lower than hcp Ti) and rhombohedral Bi (space group R-3m)."]}}, {"method": "HSE06+D3", "program": "our DFT code", "values": {"formation energy": -0.363}, "magnetic_order": "ferromagnetic, too faint to trust", "vCPU_hours": 8.0, "longest_run": "Our DFT code, HSE06+D3 relaxation (9 atoms, 75 k-points, spin-polarised, 6 steps): 10 min on 16 vCPUs (Intel Xeon)", "notes_on_the_results": {"notes": ["Its formation energy is from bcc Cs (space group Im-3m), ω-Ti (space group P6/mmm, ferrimagnetic in the lowest state that our search found in HSE06+D3, unlike the real metal; HSE06+D3 puts this form 37 meV per atom lower than hcp Ti) and rhombohedral Bi (space group R-3m)."]}}, {"method": "HSEsol", "program": "our DFT code", "values": {"formation energy": -0.388}, "magnetic_order": "ferromagnetic, too faint to trust", "vCPU_hours": 7.1, "longest_run": "Our DFT code, HSEsol relaxation (9 atoms, 75 k-points, spin-polarised, 6 steps): 7.2 min on 16 vCPUs (AMD EPYC)", "notes_on_the_results": {"notes": ["Its formation energy is from bcc Cs (space group Im-3m), ω-Ti (space group P6/mmm, ferrimagnetic in the lowest state that our search found in HSEsol, unlike the real metal; HSEsol puts this form 27 meV per atom lower than hcp Ti) and rhombohedral Bi (space group R-3m)."]}}, {"method": "r²SCAN0", "program": "our DFT code", "values": {"formation energy": -0.396}, "magnetic_order": "none", "vCPU_hours": 8.8, "longest_run": "Our DFT code, r²SCAN0 relaxation (9 atoms, 75 k-points, spin-polarised, 4 steps): 15 min on 16 vCPUs (Intel Xeon)", "notes_on_the_results": {"notes": ["Its formation energy is from bcc Cs (space group Im-3m), ω-Ti (space group P6/mmm, ferrimagnetic in the lowest state that our search found in r²SCAN0, unlike the real metal; r²SCAN0 puts this form 99 meV per atom lower than hcp Ti) and rhombohedral Bi (space group R-3m)."]}}, {"method": "HSE06, corrected for spin–orbit coupling", "program": "our DFT code", "structure_from": "HSE06", "spin_orbit_shift_from": {"formation energy": "r²SCAN+SOC in our DFT code"}, "values": {"formation energy": -0.344}, "vCPU_hours": 0.049, "longest_run": "Our DFT code, r²SCAN+SOC single point with density of states (9 atoms, 75 k-points, 600-point k-mesh for the density of states): 11 s on 16 vCPUs (AMD EPYC)", "notes_on_the_results": {"notes": ["Its formation energy is from bcc Cs (space group Im-3m), ω-Ti (space group P6/mmm, ferrimagnetic in the lowest state that our search found in HSE06, unlike the real metal; HSE06 puts this form 38 meV per atom lower than hcp Ti) and rhombohedral Bi (space group R-3m)."]}}]}, "without_a_value": [{"methods": ["OFR2 in VASP"], "why": "Our set-up doesn't run it."}]}